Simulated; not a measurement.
{"material": "amorphous In₆₆Si₂₂Ge₁₂ oxide", "nominal_atomic_percent": {"Ge": 4.49, "In": 24.72, "O": 62.55, "Si": 8.24}, "how_its_cells_were_made": "The learned potential PET-MAD-S 1.6 cooled 6 melts of about 97 atoms (starting temperature 3700 to 4000 K) at 82 to 88 K/ps, with its pressure corrected to DFT's, to 45% of their starting temperature, and then to 300 K in a few ps. VASP, in r²SCAN+rVV10 without spin, then relaxed each glass's atoms and volume at 0 K. Springs kept the hot anions from pairing. So fast a quench leaves more disorder than a real glass has, and the composition may really crystallise or unmix.", "cell": "Number 1 of 6. One cell's values scatter about the glass's.", "atoms_in_the_cell": {"Ge": 5, "In": 24, "O": 62, "Si": 8}, "structure": {"method": "A learned potential's quench, last relaxed in r²SCAN+rVV10 by our DFT code.", "cubic_cell_side_angstrom": 10.88, "positions_angstrom": {"Ge": [[1.12, 10.4, 5.84], [9.38, 9.26, 10.31], [8.95, 0.19, 1.96], [1.09, 6.99, 10.79], [7.14, 6.39, 3.66]], "In": [[8.47, 10.55, 7.2], [6.29, 7.66, 9.23], [2.14, 5.09, 8.31], [6.05, 8.36, 6.12], [10.6, 6.22, 2.86], [10.52, 3.76, 0.05], [8.25, 3.51, 2.92], [5.61, 0.75, 5.61], [9.39, 8.79, 4.4], [10.37, 5.02, 5.84], [7.71, 1.39, 9.97], [6.5, 9.58, 1.3], [2.76, 6.41, 4.96], [10.67, 2.43, 8.0], [4.8, 3.07, 8.5], [4.28, 10.52, 8.71], [7.77, 5.4, 7.67], [5.68, 3.94, 5.03], [8.53, 6.27, 0.36], [1.96, 1.29, 0.53], [2.71, 2.82, 5.8], [3.22, 0.92, 3.44], [0.15, 7.73, 7.42], [10.56, 1.98, 4.57]], "O": [[3.67, 4.06, 2.43], [4.02, 1.43, 1.55], [0.77, 0.93, 9.82], [7.01, 10.18, 5.74], [5.49, 5.87, 3.18], [1.42, 5.97, 6.47], [7.66, 8.44, 0.0], [5.85, 2.37, 10.35], [10.14, 6.8, 4.72], [7.34, 1.46, 7.87], [9.47, 1.67, 2.71], [7.17, 2.29, 5.19], [3.81, 4.71, 5.43], [4.64, 1.17, 7.39], [5.29, 10.65, 10.72], [3.52, 1.49, 9.97], [0.09, 5.78, 0.86], [9.68, 6.17, 7.46], [4.1, 5.09, 9.2], [5.18, 5.19, 0.66], [10.02, 7.62, 10.56], [2.88, 3.23, 7.77], [1.63, 5.32, 3.32], [10.02, 3.99, 3.94], [2.6, 5.99, 0.31], [4.34, 7.84, 4.89], [8.77, 4.22, 1.02], [2.43, 9.81, 8.89], [2.39, 0.62, 5.37], [8.37, 6.53, 2.42], [0.6, 3.12, 6.14], [6.39, 3.69, 7.15], [1.52, 8.76, 6.13], [0.67, 0.36, 7.39], [6.2, 3.48, 2.6], [9.27, 1.49, 6.38], [1.32, 6.91, 9.05], [10.75, 9.4, 9.01], [8.89, 3.75, 7.03], [2.69, 8.54, 3.12], [0.58, 4.0, 9.14], [4.62, 7.5, 10.34], [9.54, 8.99, 6.48], [9.41, 2.44, 9.71], [7.51, 4.96, 4.62], [1.75, 10.73, 2.11], [1.36, 3.22, 1.28], [0.1, 8.46, 2.8], [10.76, 10.73, 4.61], [4.45, 2.19, 4.67], [5.27, 8.42, 2.36], [8.25, 9.79, 2.9], [4.58, 10.32, 4.01], [6.29, 6.73, 7.28], [8.36, 10.33, 9.29], [1.58, 8.52, 0.65], [7.47, 0.64, 1.08], [9.98, 10.37, 0.72], [7.38, 5.9, 9.63], [7.33, 7.83, 4.55], [1.85, 2.64, 3.68], [5.71, 9.26, 8.02]], "Si": [[4.11, 6.0, 10.58], [4.26, 8.79, 3.54], [4.78, 1.3, 0.13], [2.09, 3.89, 2.63], [7.84, 2.52, 6.7], [5.16, 4.62, 2.15], [1.02, 10.54, 8.86], [1.45, 9.09, 2.16]]}}, "density": {"method": "The volume that VASP's r²SCAN+rVV10 gave after the learned potential's quench.", "known_error": "It was 4% from the measured density (root mean square) in 45 oxide glasses and dense films.", "g_per_cm3": 5.59}, "thermal_conductivity": {"method": "Calculated by the harmonic theory of Allen and Feldman, in r²SCAN+rVV10 without spin, by our plane-wave PAW DFT code. That relaxed the cell's atoms again at its volume, to 0.003 eV/Å, and found its force constants by perturbation theory, at 500 eV and Γ. They were interpolated to 4×4×4 wavevectors, with the long-ranged forces of the Born charges. A mode's diffusivity sums its couplings to the others by the heat flux, and we gave that sum's delta function a Gaussian's standard deviation of 1.1 meV, which is four spacings of the lower half of the modes. The modes have Bose–Einstein statistics, and the structure is frozen at every temperature. Anharmonicity, the long free paths of sound waves, any electrons' heat and a film's interfaces are left out.", "known_error": "It usually reads low, and it failed its check on films. For about 55 bulk oxide glasses at room temperature, it gave a median 0.8 of the measured value, and 0.65 to 1.1 for eight in ten. About a quarter of those were measured as diffusivities, which we multiplied by our own heat capacities. For 19 oxide and nitride films the median was 0.8 too, but that range was 0.5 to 1.6, and it predicted the changes between one laboratory's films no better than assuming none. In–Zn and In–Ga–Zn oxides read 0.45 to 0.75, and no oxide of Hf or Zr could be checked. Other temperatures are nearly unchecked, and the cold values can be much lower still, as Si₃N₄'s was at 100 K.", "at_300_k_w_per_m_k": 0.64, "along_x_y_and_z_at_300_k_w_per_m_k": [0.636, 0.643, 0.642], "by_temperature_w_per_m_k": {"100 K": 0.377, "150 K": 0.484, "200 K": 0.556, "250 K": 0.605, "300 K": 0.64, "400 K": 0.683, "500 K": 0.708, "600 K": 0.722}}, "dielectric_response": {"method": "Perturbation theory in r²SCAN+rVV10 by our DFT code, on a shifted 2×2×2 mesh, with the ions' part from the harmonic modes at Γ. One soft mode can dominate that part in a cell.", "known_error": "These weren't themselves checked against measurements. In 356 oxide cells both constants were a median 2% above those of a method in VASP, whose static constant erred by about 25% against measured oxides. That one was 1.6 to 1.8 times too high for five of nine films with much La or Zr, and only 0.4 to 0.6 of the four highest measured constants, those of Nb₂O₅, SrTa₂O₆, LaLuO₃ and a bismuth borate.", "electronic_dielectric_constant": 3.71, "static_dielectric_constant": 11.7, "mean_born_charges_e": {"Ge": 3.45, "In": 3.23, "O": -1.96, "Si": 3.35}}, "run_times": ["r²SCAN+rVV10 relaxation, perturbation theory with a field and Allen–Feldman sums in our DFT code (99 atoms): 633 s on 16 vCPUs (AMD EPYC)."]}